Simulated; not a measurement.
{"formula": "ScInSn", "space_group": "P2_1/c", "property": "electric field gradients and quadrupole couplings", "method": {"name": "r²SCAN", "program": "dft", "known_error": "In our tests on 74 crystals, 83 quadrupole couplings of various elements lay typically 10% from the measured ones, and within 25% four times in five, though small ones can be far off."}, "notes": ["The gradients are for atoms at rest. Vzz is the tensor's principal value of largest size. A coupling is the size of eQVzz/h, for the isotope's tabulated quadrupole moment Q (Stone, IAEA, INDC(NDS)-0833, 2021).", "Spin–orbit coupling is left out, which can move the gradients at and beside In and Sn. In our tests it moved some heavy elements' by next to nothing, and Bi's in Bi₂Se₃ by over half."], "caution": "Some of these results are doubtful; see the notes after them.", "structure": {"cell": {"a": 8.372, "b": 5.924, "c": 6.161, "beta": 110.59}, "sites": [["Sc", "4e", 0.1625, 0.1155, 0.1987], ["In", "4e", 0.4834, 0.2033, 0.6391], ["Sn", "4e", 0.1601, 0.6124, 0.1952]], "relaxed_in": "r²SCAN", "starting_structure": "a calculated one from the Alexandria database"}, "values": {"sites": {"Sc": {"Vzz_1e21_V_per_m2": -1.46, "asymmetry": 0.14, "isotope": "45Sc", "quadrupole_coupling_size_MHz": 7.78, "highest_NQR_line_MHz": 1.66}, "In": {"Vzz_1e21_V_per_m2": 14.1, "asymmetry": 0.88, "Vzz_axis": "at 58° to its shortest bond (to Sn)", "isotope": "115In", "quadrupole_coupling_size_MHz": 264, "highest_NQR_line_MHz": 41.0}, "Sn": {"Vzz_1e21_V_per_m2": -16.6, "asymmetry": 0.95}}}, "ground_state": {"method": "r²SCAN", "program": "dft", "energy_above_hull_meV_per_atom": 54, "magnetic_order": "none"}, "notes_on_the_results": {"notes": ["By Löwdin's projections, In's p orbital along the axis of Vzz holds 0.55 electrons, and the two across it 0.75 each on average. These counts move charge from anions to cations, so they compare only between sites with like neighbours, and to about 0.03 electron. In our tests such counts followed large changes of a gradient, but not always those of about 10%.", "At Sc and Sn, a coarser mesh of k-points may change the gradient by up to a quarter, or by 0.04 × 10²¹ V/m² where it is small.", "Where the asymmetry is near 1, Vzz's sign and axis say little.", "The remaining notes are on the crystal's structure and ground state.", "Another structure of this formula, one from Alexandria in space group Cmcm, lies 43 meV per atom below the crystal."]}, "run_times": {"this_property": ["r²SCAN single point with electric field gradients, 2 runs (12 atoms): 13 s (336 k-points) and 51 s (648 k-points) on 16 vCPUs (Intel Xeon).", "r²SCAN single point (12 atoms, 336 k-points): 12 s on 16 vCPUs (AMD EPYC).", "Together these used 20 vCPU-minutes."]}}